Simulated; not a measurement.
{"formula": "Ba2ZnSbAs", "space_group": "P2_1/m", "property": "large polarons", "method": {"name": "r²SCAN+rVV10, by Fröhlich's model and Feynman's solution of it, from the band masses, the Born charges and the vibrations at Γ, with the response to a field in r²SCAN", "program": "dft", "known_error": "In our tests on six simple semiconductors and halides, the electrons' coupling lay within 20% of the value that follows from measurements in five (listed by Devreese, arXiv:cond-mat/0004497) and was half of it in CuCl (whose measured phonon we took from memory), and holes, edges of d or f bands and compounds of Pb, Bi or Po weren't tested."}, "notes": ["Spin–orbit coupling is left out. Where an edge is made of the levels of Sb or As, other than s levels, it can change that carrier's mass severalfold, and the other values change with the mass.", "Masses are in electron masses, at the polar phonons' energy from each band edge, and α is the Fröhlich coupling. The model leaves out short-range forces, which can trap a carrier whatever its α.", "Here k is in the reciprocal vectors of the cell that is given.", "The remaining notes are on the crystal's structure and ground state.", "Without spin–orbit coupling, a narrow gap in r²SCAN+rVV10 of a compound of Sb, Te, Hg or Tl can be too wide as well as too narrow."], "caution": "Some of these results are doubtful; see the notes after them.", "values": {"electron_frohlich_coupling": null, "electron_polaron_binding_meV": null, "electron_polaron_mass_m_e": null, "hole_frohlich_coupling": 0.871, "hole_polaron_binding_meV": 14, "hole_polaron_mass_m_e": 0.27, "mean_longitudinal_polar_phonon_meV": 17}, "structure": {"cell": {"a": 7.793, "b": 4.619, "c": 10, "beta": 106.35}, "sites": [["Ba", "2e", 0.195, 0.25, 0.3997], ["Ba", "2e", 0.2378, 0.25, 0.965], ["Zn", "2e", 0.5135, 0.25, 0.7354], ["Sb", "2e", 0.6757, 0.25, 0.305], ["As", "2e", 0.8265, 0.25, 0.8266]], "relaxed_in": "r²SCAN+rVV10", "starting_structure": "a calculated one from the Alexandria database"}, "ground_state": {"method": "r²SCAN+rVV10", "program": "dft", "energy_above_hull_meV_per_atom": 38, "magnetic_order": "none"}, "notes_on_the_results": {"notes": ["ε∞ is 9.73 and ε₀ is 18.8, and 1/ε∞ − 1/ε₀, as a mean over directions, is 0.0505. The longitudinal polar modes that screen most lie between 10 and 31 meV. One mean stands for them only roughly.", "Electrons, at Γ: the conductivity mass is 0.27, and α uses ⟨√m⟩² = 0.34. Summed over the polar modes, α is 0.91, and with a mean phonon of 16 meV the length √(ħ/2mω) is 26.1 Å. The polaron is bound by 15.0 meV, and its mass is 0.33. With the band's anisotropy, the coupling is taken to add to the polaron's mass as α = 1.09 would in a round band. By direction and band, the masses run from about 0.12 to 1.1 or more, so one mass stands for them only roughly. None of these numbers for the electrons counts as a value, since in r²SCAN+rVV10 another valley at a point near k = (0.28, 0.48, −0.21), or a flat stretch of the band, lies within 0.05 eV of their edge, and the model leaves that out.", "Holes, at Γ: the conductivity mass is 0.22, and α uses ⟨√m⟩² = 0.30. Summed over the polar modes, α is 0.87, and with a mean phonon of 16 meV the length √(ħ/2mω) is 27.8 Å. The polaron is bound by 14.2 meV, and its mass is 0.27. With the band's anisotropy, the coupling is taken to add to the polaron's mass as α = 1.14 would in a round band. By direction and band, the masses run from about 0.089 to 1.3 or more, so one mass stands for them only roughly.", "With so narrow a calculated gap, ε∞ and a light band's mass can be far off, and the polarons' values with them."]}, "run_times": {"this_property": ["r²SCAN+rVV10 finite-difference Γ-point phonons with their ground state (10 atoms, 120 k-points): 2.6 min on 16 vCPUs (AMD EPYC).", "r²SCAN DFPT permittivity and Born charges with their ground state (10 atoms, 120 k-points, further k-points of its own for the field's response): 1.7 min on 16 vCPUs (AMD EPYC).", "r²SCAN+rVV10 single point with band energies (10 atoms, 72 k-points, bands at 105 k-points): 11 s on 16 vCPUs (AMD EPYC).", "r²SCAN+rVV10 single point with band energies (10 atoms, 72 k-points, bands at 8 k-points): 23 s on 4 vCPUs (AMD EPYC).", "Together these used 73 vCPU-minutes."]}}